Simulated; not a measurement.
{"formula": "SrMgCu", "space_group": "P-62m", "property": "electric field gradients and quadrupole couplings", "method": {"name": "r²SCAN", "program": "dft", "known_error": "In our tests on 74 crystals, 83 quadrupole couplings of various elements lay typically 10% from the measured ones, and within 25% four times in five, though small ones can be far off."}, "caution": "Some of these results are doubtful; see the notes after them.", "structure": {"cell": {"a": 7.843, "c": 4.35}, "sites": [["Sr", "3f", 0.4141, 0, 0], ["Mg", "3g", 0.7693, 0, 0.5], ["Cu", "1a", 0, 0, 0], ["Cu", "2d", "1/3", "2/3", 0.5]], "relaxed_in": "r²SCAN", "starting_structure": "a calculated one from the Alexandria database"}, "values": {"sites": null}, "ground_state": {"method": "r²SCAN", "program": "dft", "energy_above_hull_meV_per_atom": 71, "magnetic_order": "none"}, "notes_on_the_results": {"notes": ["The gradients are for atoms at rest. Vzz is the tensor's principal value of largest size, in 10²¹ V/m², and η its asymmetry. C_Q is the size of eQVzz/h, for ⁶³Cu, which has spin 3/2 and Q = −220 mb (Stone, IAEA, INDC(NDS)-0833, 2021). A site's number counts its element's sites in the structure's order. None is given as a value, since a gradient at Cu didn't settle.", "The gradient at Cu1 didn't settle, since its Vzz of about −0.95 changes by 0.49 on a coarser mesh of k-points.", "At Cu2, Vzz = +3.94 along c and η = 0, so ⁶³Cu has C_Q = 21.0 MHz and its NQR line at 10.5 MHz.", "By Löwdin's projections, Cu2's d orbitals hold 9.81 electrons, and dxy + dx²−y² − (dxz + dyz)/2 − dz² is +0.01, with z along the axis of Vzz. These counts move charge from anions to cations, so they compare only between sites with like neighbours, and to about 0.03 electron. A positive imbalance makes Vzz more positive, but uneven p orbitals, which aren't counted, often outweigh it.", "Vzz at other sites: Sr +1.91, Mg +0.64 (with η = 0.86, so of unsure sign).", "At another element's site that isn't called unsure, a coarser mesh of k-points may change the gradient by up to a quarter, or by 0.04 × 10²¹ V/m² where it is small.", "The remaining notes are on the crystal's structure and ground state.", "Another structure of this formula, one from Alexandria in space group Pnma, lies 12 meV per atom below the crystal."]}, "run_times": {"this_property": ["r²SCAN single point with electric field gradients (9 atoms, 2,299 k-points): 24 s on 16 vCPUs (AMD EPYC).", "r²SCAN single point with electric field gradients (9 atoms, 960 k-points): 57 s on 4 vCPUs (Intel Xeon).", "r²SCAN single point (9 atoms, 588 k-points): 35 s on 4 vCPUs (AMD EPYC).", "Together these used 13 vCPU-minutes."]}}